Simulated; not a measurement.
{"formula": "PuSe2Cl4", "space_group": "P-1", "property": "Bader charges", "method": {"name": "r²SCAN+rVV10, with Bader's analysis of the density", "program": "our DFT code", "known_error": "In our tests on over 100 crystals, our DFT code's and VASP's mean charges of an element differed by 0.01 e in the median, and by about 0.3 e at most, in perchlorates, where our DFT code's match a calculation with all the electrons."}, "notes": ["A Bader charge is not an oxidation state: in a salt it's usually smaller, and in an alloy it also counts how the atoms share the space.", "Our own script averages the atoms' charges, and gives any maximum of the density on a bond between two like atoms of a non-metal or metalloid to those atoms.", "Electrons between the atoms, as in an electride, count as an atom's unless the density has a maximum there.", "The values leave out spin–orbit coupling.", "The remaining notes are on the crystal's structure and ground state.", "A partly filled 5f shell has several states in r²SCAN, and a calculation can end in one that is up to 0.1 eV per atom above the lowest, with another gap and another ranking of the magnetic orders.", "r²SCAN+rVV10 can give a metal moments that are too large, or that the real one lacks, and can choose the wrong order."], "caution": "The crystal's structure or ground state is in some doubt; see the notes after the results.", "values": {"mean_charges_e": {"Pu": 2.15, "Se": 0.18, "Cl": -0.63}, "mean_basin_volumes_Å3": {"Pu": 18.7, "Se": 30.2, "Cl": 32.1}}, "structure": {"cell": {"a": 3.923, "b": 6.928, "c": 8.039, "alpha": 86.14, "beta": 77.74, "gamma": 90.96}, "sites": [["Pu", "1a", 0, 0, 0], ["Se", "2i", 0.2571, 0.4043, 0.4858], ["Cl", "2i", 0.1735, 0.9141, 0.6897], ["Cl", "2i", 0.4613, 0.7402, 0.0708]], "relaxed_in": "r²SCAN+rVV10", "starting_structure": "a calculated one from the Alexandria database"}, "ground_state": {"method": "r²SCAN+rVV10", "program": "our DFT code", "energy_above_hull_meV_per_atom": 135, "magnetic_order": "ferromagnetic", "kind_of_order_is_decided_in_this_method": false}, "notes_on_the_results": {"notes": ["The basins leave out 2% of the cell, where the density is under 0.001 electrons per bohr³.", "The remaining notes are on the crystal's structure and ground state.", "Started from a learned potential's guess instead, DFT relaxes the crystal into another form, with space group P-1 and 28.61 Å³ per atom, which is 25 meV per atom lower, and which the energy above the hull doesn't count.", "The ground state's moments on plutonium are the spins alone, without the orbital moments that spin–orbit coupling brings. The real moments on plutonium, and their order, may be quite different, or they may vanish.", "The magnetic order is undecided, since the lowest states are too close to rank with confidence.", "r²SCAN puts the filled 5f levels of plutonium too high and the empty ones too low, which can close a gap, and then makes its magnetic order unreliable. Such salts are usually insulators, so the real crystal may well have a gap."]}, "run_times": {"this_property": ["Our DFT code, r²SCAN+rVV10 single point with Bader charges (7 atoms, 576 k-points, spin-polarised): 1.9 min on 16 vCPUs (Intel Xeon)."]}}